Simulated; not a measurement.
{"formula": "MgCo3C", "space_group": "Pm-3m", "property": "surface energy and work function", "of": {"face": "(1 0 0)", "terminations": ["Co2C, with MgCo at 1.86 Å beneath it as cut", "MgCo, with Co2C at 1.86 Å beneath it as cut"]}, "method": {"name": "r²SCAN on a slab", "program": "dft", "known_error": "In our r²SCAN tests on four faces of Fe and Ni, work functions were 0.25 to 1.0 eV too low, and Fe's mean surface energy matched measurement; other magnets' are untested."}, "notes": ["Those differ slightly, which adds to the error of any difference between the runs, and can by itself fail a check.", "The slab was started in the crystal's magnetic order, and no other was tried at the face.", "The surface stress is rough: in our test on one face of a metal, it went from 0.8 to 1.9 N/m with the mesh and the thickness.", "The moments are sizes, for each element's outermost atoms, however deep those lie. Each is within a sphere whose radius is about 0.4 of its atom's shortest bond, so a change in that bond at the face changes the value by that alone.", "The cut breaks 27.8 Co–Co (2.65 Å), 27.8 Mg–Co (2.65 Å) and 7.0 Co–C (1.86 Å) bonds per nm², for the two new faces together.", "The slab's two sides differ, so its energy and stress are their means, and any pair of numbers is in the order of the terminations.", "The slab is bare and stoichiometric. A learned potential (PET-OMat) chose its cut and starting positions, from which r²SCAN relaxed it, with its middle held. A reconstruction may have been missed, and no other thickness was tried.", "The remaining notes are on the crystal's structure and ground state.", "r²SCAN puts the magnetic metals Cr, Fe and Co too low in energy beside many of their compounds, so one that has been made can seem unstable, most of all where that element is among its competing phases.", "r²SCAN can give a metal moments that are too large, or that the real one lacks, and can choose the wrong order."], "caution": "The crystal's structure or ground state is in some doubt; see the notes after the results.", "structure": {"cell": {"a": 3.767}, "sites": [["Mg", "1a", 0, 0, 0], ["Co", "3c", 0, 0.5, 0.5], ["C", "1b", 0.5, 0.5, 0.5]], "relaxed_in": "r²SCAN", "starting_structure": "a calculated one from the Materials Project", "slab": {"atoms": 20, "thickness_A": 14.9, "surface_cell": {"a": 3.79, "b": 3.79, "gamma": 90.0}}}, "values": {"mean_surface_energy_J_per_m2": 2.07, "work_function_eV": [4.83, 4.41], "mean_tensile_surface_stress_averaged_over_directions_N_per_m": 2.7, "outer_atoms_move_out_from_slab_middle_A": [{"Co": -0.08, "C": 0.06}, {"Mg": 0.16, "Co": -0.06}], "moment_within_spheres_of_topmost_atoms_μB": [{"Co": 1.26}, {"Co": 1.19}], "their_moment_within_spheres_in_the_crystal_μB": [{"Co": 1.23}, {"Co": 0.0}]}, "ground_state": {"method": "r²SCAN", "program": "dft", "energy_above_hull_meV_per_atom": 53, "magnetic_order": "antiferromagnetic"}, "notes_on_the_results": {"notes": ["The remaining notes are on the crystal's structure and ground state.", "In its magnetic order, a distortion strains the crystal by up to 1.4%, which is averaged out in the structure that is given."]}, "run_times": {"this_property": ["The learned potential PET-OMat, first guess at the structure, which DFT may not use (10 atoms): 10 s on 4 vCPUs (AMD EPYC).", "The learned potential PET-OMat, screening and relaxations of candidate slabs, 3 runs (at most 96 atoms): from 30 s (1 face) to 1.8 min (7 faces) on 16 vCPUs (Intel Xeon), summing to 2.8 min.", "r²SCAN relaxation in a fixed cell, 5 runs (spin-polarised, cell with vacuum): from 74 s (20 atoms, 100 k-points, 6 steps) to 10 min (50 atoms, 28 k-points, 9 steps) on 16 vCPUs, summing to 26 min.", "r²SCAN single point, 7 runs (spin-polarised): from 15 s (10 atoms, 2,025 k-points) to 7.8 min (50 atoms, 66 k-points, cell with vacuum) on 16 vCPUs (AMD EPYC), summing to 19 min.", "r²SCAN single point (40 atoms, 88 k-points, spin-polarised, cell with vacuum): 19 min on 16 vCPUs (AMD EPYC).", "Together these used 18 vCPU-hours.", "These runs were for 5 cuts of its faces together."]}}